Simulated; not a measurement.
{"formula": "Na3Pu2SbTe6", "space_group": "C2/m", "property": "relaxed structure and formation energy", "method": {"name": "r²SCAN+rVV10", "program": "dft", "known_error": "On compounds of Pa to Cm in our tests, with or without rVV10, it missed over 50 measured formation enthalpies by 0.07 to 0.08 eV per atom and 147 volumes by 2.2% on average. Its competing phases and elements may have used any of our builds. Put on one zero, their energies agreed within 0.13 meV per atom in nine of ten, but about one magnetic run in fifty ended in another state."}, "notes": ["A learned potential took the relaxation's first steps, and DFT finished it. No distortion of lower symmetry was looked for, except any that an order of spins or orbitals brings, so the crystal may be unstable against one.", "The hull is built from a list of measured and predicted phases of these elements, in the same method. Most of those were relaxed by a learned potential and then loosely by DFT, which in a few left the potential's cell as it was.", "In our tests the cohesive energies of Th to Cm missed by up to 1 eV per atom.", "The density takes Pu's mass number as 244.", "A label such as Na1 counts that element's sites, in the structure's order.", "The formation energy is relative to bcc Na, distorted δ-Pu (not its usual form, antiferromagnetic in r²SCAN+rVV10, unlike the real metal), rhombohedral Sb and trigonal Te.", "Our list of phases has no other structure of this formula, so none was compared.", "A partly filled 5f shell has several states in r²SCAN, and a calculation can end in one that is up to 0.1 eV per atom above the lowest, with another gap and another ranking of the magnetic orders.", "The moments on plutonium are the spins alone, without the orbital moment, which opposes the spin and is usually as large or larger. The real moments on plutonium, and their order, may be quite different, or they may vanish. With five 5f electrons plutonium's real moment is about 1 μB at most, and with six it is zero, so a larger spin here doesn't mean a larger real moment.", "Plutonium has no stable isotope, so this crystal is radioactive.", "With moments on an open 5f shell, the gap in r²SCAN+rVV10 was typically one to two thirds of HSE06's in our tests, both without spin–orbit coupling, which may narrow them.", "r²SCAN+rVV10 can choose the wrong magnetic order, or give one to a crystal that really has none."], "caution": "Some of these results are doubtful; see the notes after them.", "structure": {"cell": {"a": 7.773, "b": 13.451, "c": 7.801, "beta": 109.34}, "sites": [["Na", "2a", 0, 0, 0], ["Na", "4g", 0, 0.3349, 0], ["Pu", "4h", 0, 0.1668, 0.5], ["Sb", "2d", 0, 0.5, 0.5], ["Te", "4i", 0.2517, 0, 0.7363], ["Te", "8j", 0.243, 0.3366, 0.7376]], "relaxed_in": "r²SCAN+rVV10", "before_relaxation": {"source": "a calculated one from the Alexandria database", "space_group": "C2/m", "cell": {"a": 7.784, "b": 13.477, "c": 7.92, "beta": 109.04}, "sites": [["Na", "2a", 0, 0, 0], ["Na", "4g", 0, 0.3365, 0], ["Pu", "4h", 0, 0.1671, 0.5], ["Sb", "2d", 0, 0.5, 0.5], ["Te", "4i", 0.2458, 0, 0.7311], ["Te", "8j", 0.243, 0.3347, 0.7331]]}}, "values": {"formation_energy_eV_per_atom": -1.085, "energy_above_hull_meV_per_atom": 2, "cohesive_energy_eV_per_atom": 3.47, "band_gap_eV": 0.77, "gap_is_direct": false, "least_direct_gap_eV": 0.79, "density_g_per_cm3": 6.23, "volume_Å3_per_atom": 32.07, "magnetic_order": "ferrimagnetic", "kind_of_order_is_decided_in_this_method": true, "net_moment_μB_per_formula_unit": 0.0, "dimensions_of_bonding": 3, "is_polar": false, "nearest_neighbours_Å": {"Sb–Te": 3.08, "Pu–Te": 3.14, "Na–Te": 3.2}, "neighbours": {"Na1": "6 Te (4 at 3.21 and 2 at 3.27 Å) [NaTe₆ octahedron, angles 86 to 94°]", "Na2": "6 Te (2 at 3.20, 2 at 3.21 and 2 at 3.28 Å) [NaTe₆ octahedron, angles 87 to 93°]", "Pu": "6 Te (4 at 3.14 and 2 at 3.15 Å) [PuTe₆ octahedron]", "Sb": "6 Te at 3.08 Å [SbTe₆ octahedron]", "Te1": "1 Sb at 3.08 Å, 2 Pu at 3.14 Å and 3 Na (2 at 3.20 and 1 at 3.27 Å)", "Te2": "1 Sb at 3.08 Å, 2 Pu at 3.14 and 3.15 Å and 3 Na (2 at 3.21 and 1 at 3.28 Å)"}, "lowest_mixture_of_other_formulas": [{"formula": "NaPuTe2", "space_group": "R-3m", "share_of_atoms": 0.667, "formation_energy_eV_per_atom": -1.364, "structure_is_from": "Alexandria"}, {"formula": "NaSbTe2", "space_group": "R-3m", "share_of_atoms": 0.333, "formation_energy_eV_per_atom": -0.532, "structure_is_from": "the Materials Project"}], "energy_above_that_mixture_meV_per_atom": 2}, "notes_on_the_results": {"notes": ["Through its 6 Te, each Na shares edges with 6 Na, 4 Pu and 2 Sb, and corners with 4 Pu and 2 Sb. Through its 6 Te, Pu shares edges with 6 Na, 3 Pu and 3 Sb, and corners with 6 Na. Through its 6 Te, Sb shares edges with 6 Na and 6 Pu, and corners with 6 Na.", "Its opposed Pu moments are equal, as in an antiferromagnet, and it counts as ferrimagnetic only because the cell that was calculated lacks the symmetry that relates their sites in the structure that is given.", "In its magnetic order, a distortion shifts atoms by up to 0.03 Å, which is averaged out in the structure that is given.", "Both edges of the gap belong to the spin of the positive moments. Its gap is called direct or indirect in the zone of the magnetic cell, which is 4 times as large as the crystal's primitive cell and folds its bands. Spin–orbit coupling, which is left out, splits the 5f bands of plutonium, and may change the band gap markedly.", "A further run with spin–orbit coupling didn't finish."]}, "run_times": {"relaxation_and_ground_state": ["The learned potential PET-OMat, first guess at the structure, which DFT may not use (12 atoms): 12 s on 4 vCPUs (AMD EPYC).", "r²SCAN+rVV10 single point, 4 runs (12 atoms, spin-polarised): from 5.2 min (3×3×3 k-mesh) to 8.2 min (36 k-points, light settings) on 4 vCPUs (Intel Xeon), summing to 27 min.", "r²SCAN+rVV10 single point, 19 runs (spin-polarised): from 73 s (12 atoms, 42 k-points, light settings) to 12 min (48 atoms, 12 k-points, light settings) on 16 vCPUs, summing to 76 min.", "r²SCAN+rVV10 single point, 3 runs (spin-polarised): from 11 min (24 atoms, 60 k-points) to 54 min (48 atoms, 36 k-points) on 32 vCPUs (Intel Xeon), summing to 92 min.", "r²SCAN+rVV10 relaxation, 4 runs (spin-polarised): from 10 min (12 atoms, 60 k-points, 7 steps) to 94 min (48 atoms, 36 k-points, 6 steps) on 16 vCPUs (Intel Xeon), summing to 2.2 h.", "r²SCAN+rVV10 relaxation, 4 runs (spin-polarised): from 9.5 min (24 atoms, 60 k-points, 4 steps) to 1.8 h (48 atoms, 15 k-points, 6 steps) on 32 vCPUs (Intel Xeon), summing to 3.0 h.", "r²SCAN+rVV10 relaxation, with its SCF unconverged, 3 runs (spin-polarised): from 17 min (24 atoms, 36 k-points) to 18 min (48 atoms, 15 k-points) on 16 vCPUs (Intel Xeon), summing to 52 min.", "r²SCAN+rVV10 single point, with its SCF unconverged, 2 runs (spin-polarised): 23 min (48 atoms, 36 k-points) and 28 min (24 atoms, 72 k-points) on 16 vCPUs.", "r²SCAN+rVV10 single point with band energies, with its SCF unconverged, 2 runs (48 atoms, 36 k-points, spin-polarised): 40 min (bands at 48 k-points) and 53 min (bands at 30 k-points) on 16 vCPUs (Intel Xeon).", "r²SCAN+rVV10 single point with band energies, 3 runs (48 atoms, spin-polarised): from 14 min (12 k-points, bands at 15 k-points) to 37 min (36 k-points, bands at 30 k-points) on 32 vCPUs, summing to 86 min.", "r²SCAN+rVV10+SOC single point with band energies, with its SCF unconverged (48 atoms, 12 k-points, bands at 15 k-points): 4.1 h on 16 vCPUs (Intel Xeon).", "r²SCAN+rVV10+SOC single point with band energies, unfinished (48 atoms, 12 k-points, bands at 15 k-points): 5.0 h on 16 vCPUs (Intel Xeon).", "Together these used 444 vCPU-hours."]}}